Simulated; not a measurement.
{"material": "amorphous Si₀.₆Al₀.₄O₁.₈ on monolayer WSe₂", "family": "amorphous insulators on monolayer channels", "design": {"channel": "WSe2", "host": "Si", "guest": "Al", "share": 0.4, "nitrogen": 0}, "what": "one periodic stack of amorphous Si₀.₆Al₀.₄O₁.₈ and monolayer WSe₂, with two interfaces", "formula": "Al20W12H8O94Se24Si30", "method": "A stack is periodic, with one perfect trigonal prismatic sheet of 12 formula units between the two faces of a film of the insulator. The film was melted and quenched alone by the learned potential PET-MAD, with every mass set to 25 u, and four hydrogens on each face, which extra anions balance (two H₂O in an oxide). Restraints kept it within 21 Å, the anions apart, and each hydrogen on an anion near its face. That potential, with D3's dispersion, laid the sheet on the film and set the stack's height. Then r²SCAN+rVV10 relaxed its atoms for up to about eight steps at Γ, and r²SCAN at one other k-point lined up the sheet and the film's middle by the potentials at their atoms. The insulator's edges are medians over 6 cells of the glass alone, which PET-MAD quenched and r²SCAN relaxed. They are from PBE0 with 1/ε∞ of exact exchange, in one snapshot of PET-MAD's zero-point and 300 K vibrations. The sheet is cut from the 2H crystal, as r²SCAN+rVV10 relaxes that. Its edges are the free sheet's in HSE06, each moved as spin–orbit coupling moves r²SCAN's. The code is our DFT code, but for the crystal, the spin–orbit shifts and the glass's ε∞, which are VASP's.", "check_against_measurements": {"summary": "This method failed its check, against 20 barriers for holes by photoemission on MoS₂ and WS₂ of one or more layers. A change of insulator was 1.31 eV off (root mean square), where 0.5 was allowed and predicting no change gives 1.28. The values were 1.0 eV off, and the worst, one each of TiO₂ and ZnO, 2.5 eV. Three changes of channel on silica were 0.95 eV off, against 0.57. Six conduction edges by internal photoemission were from 0.4 eV too low to 1.4 eV too high. These figures are from before hydrogen was tethered to the anions in the melt. The channel's gap, which the barrier for electrons subtracts, is unchecked, as are the density, the permittivity and the bonds.", "properties": {}}, "caveats": ["The barriers rest on the dipoles of the film's faces, which the potential and the assumed amount of hydrogen set, and the standard errors leave that out. The potential feels no long-range field, and nothing keeps a film unpolarised. So a stack's barriers are for the film's middle, between faces whose own can differ by 2 eV. An insulator that is grown on a sheet may meet it quite differently, and its screening of the sheet's gap isn't included.", "A stack has a gap if r²SCAN gives it over 0.3 eV at its one k-point. The others are averaged in, and the mean is unsound if they are the majority.", "By our own rule, a cell is partly crystallised if its cations' strongest Bragg peak is over half a perfect crystal's. Glassy ones have 0.15 to 0.4 of it, and some lie between.", "The hybrid's gaps of these glasses can miss those of real films by about 2 eV either way. Silica's is 9.9 eV against a measured 8.9 (Afanas'ev and Stesmans, 2000).", "The quick quench leaves defects in some films, such as molecules of water, or silicon with under four anions."], "against_photoemission": "This very pair wasn't compared. In the check's SiO₂ on multilayer WSe₂, the insulator's conduction edge over the channel's valence edge is 0.41 eV below one group's measured value. This design may miss by another amount.", "this_stack": {"electron_barrier_ev": 1.251, "hole_barrier_ev": 5.694, "r2scan_gap_at_one_k_point_ev": 2.276}, "mean_of_all_stacks": {"electron_barrier_ev": 1.745, "hole_barrier_ev": 5.201, "percent_with_a_gap": 100.0}, "partly_crystallised": false, "strongest_bragg_peak_of_the_cations": 0.235, "closest_pair_across_without_hydrogen": {"atoms": "Se–Al", "angstrom": 2.72}, "hydrogens_on_no_anion": 0, "oxygens_with_two_or_more_hydrogens": 1, "silicons_with_under_four_anions": 0, "quench_ps": 13.8, "structure_from_learned_potential": {"lattice_angstrom": [[11.424, 0.0, 0.0], [-5.712, 9.894, 0.0], [0.0, 0.0, 26.9]], "sites_fractional": [["W", 0.172, 0.6515, 0.0588], ["Se", 0.8392, 0.3169, 0.9973], ["Se", 0.8384, 0.3177, 0.121], ["W", 0.3396, 0.9839, 0.0583], ["Se", 0.0054, 0.6504, 0.9967], ["Se", 0.0049, 0.6513, 0.1201], ["W", 0.1727, 0.1504, 0.0585], ["Se", 0.8369, 0.8175, 0.9973], ["Se", 0.8394, 0.8178, 0.1214], ["W", 0.338, 0.4835, 0.06], ["Se", 0.0052, 0.1504, 0.997], ["Se", 0.0077, 0.1513, 0.1207], ["W", 0.5055, 0.8173, 0.06], ["Se", 0.1726, 0.4839, 0.9976], ["Se", 0.1712, 0.4857, 0.1209], ["W", 0.5054, 0.3165, 0.0587], ["Se", 0.1722, 0.9837, 0.9965], ["Se", 0.1721, 0.9823, 0.1192], ["W", 0.6719, 0.6516, 0.0598], ["Se", 0.3388, 0.318, 0.9972], ["Se", 0.3391, 0.3161, 0.1207], ["W", 0.8387, 0.9839, 0.0597], ["Se", 0.5038, 0.6491, 0.9994], ["Se", 0.5049, 0.6507, 0.122], ["W", 0.6724, 0.1507, 0.0592], ["Se", 0.3401, 0.8165, 0.9971], ["Se", 0.338, 0.8181, 0.121], ["W", 0.8389, 0.4839, 0.0587], ["Se", 0.5065, 0.1508, 0.9967], ["Se", 0.5054, 0.1504, 0.1205], ["W", 0.0042, 0.8167, 0.0582], ["Se", 0.6718, 0.4851, 0.9973], ["Se", 0.672, 0.4837, 0.1201], ["W", 0.0055, 0.3178, 0.0593], ["Se", 0.6718, 0.9829, 0.9979], ["Se", 0.6725, 0.9847, 0.1216], ["O", 0.9727, 0.1627, 0.5786], ["Si", 0.7424, 0.2986, 0.5354], ["Si", 0.428, 0.1266, 0.6959], ["Si", 0.9887, 0.1266, 0.4369], ["O", 0.7053, 0.5983, 0.5818], ["O", 0.4881, 0.7126, 0.4224], ["O", 0.6356, 0.431, 0.7521], ["O", 0.8881, 0.6958, 0.5011], ["Al", 0.201, 0.7991, 0.4708], ["O", 0.3976, 0.131, 0.6363], ["Al", 0.0644, 0.1056, 0.6111], ["Si", 0.9351, 0.0553, 0.716], ["O", 0.1739, 0.101, 0.8344], ["O", 0.6506, 0.0516, 0.7837], ["Si", 0.8732, 0.3681, 0.3383], ["O", 0.045, 0.5937, 0.6449], ["O", 0.9179, 0.2176, 0.4538], ["O", 0.0366, 0.7474, 0.7183], ["O", 0.5586, 0.4093, 0.5064], ["O", 0.6541, 0.0827, 0.2432], ["O", 0.333, 0.1453, 0.7336], ["O", 0.6132, 0.7707, 0.2328], ["Si", 0.505, 0.6647, 0.8421], ["Al", 0.9819, 0.4, 0.4301], ["O", 0.98, 0.7798, 0.6243], ["Si", 0.3964, 0.6208, 0.6974], ["Si", 0.4755, 0.0946, 0.5933], ["Si", 0.2442, 0.0217, 0.2506], ["Si", 0.6613, 0.7913, 0.5342], ["O", 0.5448, 0.6665, 0.7209], ["O", 0.5436, 0.7231, 0.8995], ["O", 0.1475, 0.4612, 0.4484], ["O", 0.8623, 0.9985, 0.8303], ["O", 0.1221, 0.7289, 0.4138], ["O", 0.0804, 0.3459, 0.796], ["Si", 0.7723, 0.523, 0.2727], ["Si", 0.9551, 0.3158, 0.7615], ["Al", 0.0868, 0.1747, 0.2252], ["Si", 0.93, 0.7154, 0.7646], ["O", 0.8025, 0.4685, 0.5339], ["O", 0.2837, 0.6779, 0.3613], ["O", 0.3536, 0.4354, 0.4762], ["O", 0.1009, 0.0115, 0.5639], ["O", 0.1658, 0.3485, 0.2272], ["O", 0.61, 0.352, 0.8344], ["Al", 0.5562, 0.5728, 0.6152], ["O", 0.0922, 0.7038, 0.3163], ["O", 0.8119, 0.2933, 0.3913], ["Al", 0.2555, 0.4522, 0.7921], ["O", 0.7379, 0.8234, 0.4008], ["O", 0.6009, 0.5595, 0.3988], ["O", 0.1521, 0.4196, 0.5866], ["O", 0.9603, 0.019, 0.6613], ["O", 0.7103, 0.7468, 0.6517], ["O", 0.6766, 0.3975, 0.2362], ["O", 0.9052, 0.1767, 0.7282], ["Al", 0.5196, 0.4266, 0.7987], ["O", 0.4961, 0.6587, 0.3276], ["Al", 0.9746, 0.8912, 0.5119], ["O", 0.3425, 0.3509, 0.7862], ["O", 0.6981, 0.6008, 0.2939], ["O", 0.8064, 0.4532, 0.3191], ["O", 0.7776, 0.9168, 0.7321], ["O", 0.3181, 0.4684, 0.3834], ["O", 0.6547, 0.6804, 0.4876], ["O", 0.9604, 0.0025, 0.4712], ["O", 0.9941, 0.4386, 0.7231], ["Si", 0.7559, 0.9604, 0.3767], ["Al", 0.7188, 0.941, 0.7966], ["O", 0.1024, 0.6736, 0.5161], ["O", 0.8011, 0.4616, 0.677], ["O", 0.9121, 0.0724, 0.3828], ["O", 0.5315, 0.1329, 0.3176], ["Al", 0.7458, 0.1703, 0.4375], ["O", 0.4303, 0.986, 0.7079], ["Al", 0.7082, 0.558, 0.52], ["O", 0.566, 0.4583, 0.6594], ["O", 0.1494, 0.6421, 0.2268], ["O", 0.2294, 0.8406, 0.6482], ["O", 0.2093, 0.2509, 0.6327], ["O", 0.3721, 0.8667, 0.4645], ["Si", 0.3861, 0.6268, 0.3725], ["O", 0.8821, 0.2668, 0.3011], ["Si", 0.9863, 0.3065, 0.5862], ["Al", 0.803, 0.1099, 0.271], ["O", 0.8235, 0.8526, 0.5534], ["O", 0.9802, 0.8336, 0.8036], ["Si", 0.07, 0.7424, 0.66], ["O", 0.4823, 0.9642, 0.6146], ["O", 0.3992, 0.7537, 0.6763], ["O", 0.153, 0.9268, 0.4901], ["O", 0.6314, 0.8913, 0.5026], ["O", 0.9125, 0.6282, 0.2449], ["O", 0.1927, 0.1086, 0.2194], ["O", 0.9214, 0.3289, 0.6365], ["O", 0.5715, 0.7969, 0.8071], ["Al", 0.8264, 0.7551, 0.6079], ["O", 0.6245, 0.2211, 0.5776], ["Si", 0.9382, 0.4531, 0.6703], ["Si", 0.7059, 0.7544, 0.7114], ["O", 0.8913, 0.5757, 0.7919], ["O", 0.4647, 0.3597, 0.3266], ["Al", 0.7585, 0.4158, 0.793], ["Al", 0.2345, 0.1696, 0.7768], ["Al", 0.0082, 0.9928, 0.8175], ["Al", 0.5192, 0.8729, 0.4558], ["Si", 0.6254, 0.6879, 0.4281], ["Si", 0.9473, 0.5866, 0.5018], ["O", 0.3811, 0.5296, 0.6458], ["O", 0.9172, 0.4935, 0.4545], ["Si", 0.6442, 0.4038, 0.6916], ["Si", 0.2384, 0.051, 0.5301], ["O", 0.6783, 0.2144, 0.4852], ["O", 0.5863, 0.242, 0.6968], ["O", 0.8153, 0.2981, 0.7883], ["O", 0.5743, 0.5742, 0.8294], ["Si", 0.5097, 0.0337, 0.27], ["Si", 0.2716, 0.399, 0.6104], ["O", 0.366, 0.0401, 0.5483], ["Al", 0.563, 0.5288, 0.3349], ["O", 0.1361, 0.8633, 0.2405], ["Si", 0.2379, 0.3959, 0.4351], ["O", 0.2985, 0.2056, 0.5128], ["O", 0.1467, 0.2336, 0.427], ["Si", 0.1305, 0.6544, 0.3658], ["O", 0.6574, 0.0007, 0.4129], ["Si", 0.4055, 0.3658, 0.5157], ["O", 0.9225, 0.0884, 0.2413], ["O", 0.0566, 0.0759, 0.7526], ["Si", 0.3826, 0.8795, 0.6613], ["O", 0.2804, 0.5301, 0.7341], ["O", 0.3437, 0.5712, 0.8374], ["Al", 0.4258, 0.1992, 0.3204], ["Si", 0.0736, 0.7086, 0.2569], ["O", 0.2624, 0.075, 0.3074], ["O", 0.0254, 0.4825, 0.365], ["O", 0.3975, 0.4245, 0.5717], ["Al", 0.5625, 0.812, 0.2861], ["O", 0.7921, 0.6969, 0.7366], ["O", 0.395, 0.0449, 0.2349], ["O", 0.4549, 0.8767, 0.2858], ["O", 0.5539, 0.7025, 0.5748], ["O", 0.8915, 0.3171, 0.5436], ["O", 0.7142, 0.9529, 0.3186], ["H", 0.1273, 0.55, 0.2327], ["H", 0.6637, 0.4185, 0.2026], ["H", 0.2616, 0.3975, 0.2218], ["H", 0.6676, 0.7287, 0.2369], ["H", 0.5748, 0.0228, 0.7609], ["H", 0.6106, 0.3523, 0.8702], ["H", 0.7123, 0.1552, 0.7839], ["H", 0.6373, 0.7906, 0.9028]]}, "structure_after_r2scan": {"lattice_angstrom": [[11.424, 0.0, 0.0], [-5.712, 9.894, 0.0], [0.0, 0.0, 26.9]], "sites_fractional": [["W", 0.2516, 0.6644, 0.0587], ["Se", 0.9173, 0.3295, 0.9965], ["Se", 0.9169, 0.3302, 0.1216], ["W", 0.4174, 0.996, 0.0589], ["Se", 0.0842, 0.6636, 0.9965], ["Se", 0.0838, 0.6638, 0.1203], ["W", 0.2514, 0.163, 0.0592], ["Se", 0.9165, 0.8303, 0.9967], ["Se", 0.9181, 0.8304, 0.1219], ["W", 0.4167, 0.4955, 0.0591], ["Se", 0.0831, 0.1631, 0.9978], ["Se", 0.0824, 0.164, 0.1201], ["W", 0.5831, 0.8295, 0.0595], ["Se", 0.2512, 0.4972, 0.9966], ["Se", 0.2513, 0.4988, 0.121], ["W", 0.5825, 0.329, 0.0588], ["Se", 0.2509, 0.997, 0.9967], ["Se", 0.2508, 0.9953, 0.1204], ["W", 0.7521, 0.6644, 0.0595], ["Se", 0.4163, 0.3293, 0.9967], ["Se", 0.4169, 0.3293, 0.1216], ["W", 0.9148, 0.9946, 0.0594], ["Se", 0.5856, 0.6624, 0.9983], ["Se", 0.5836, 0.6622, 0.1213], ["W", 0.7511, 0.1634, 0.0591], ["Se", 0.4178, 0.8305, 0.9969], ["Se", 0.4168, 0.8299, 0.1218], ["W", 0.9178, 0.4957, 0.0585], ["Se", 0.584, 0.1631, 0.9969], ["Se", 0.5839, 0.1631, 0.1211], ["W", 0.0833, 0.8304, 0.0586], ["Se", 0.7503, 0.4967, 0.9971], ["Se", 0.7512, 0.4959, 0.12], ["W", 0.0837, 0.3323, 0.0591], ["Se", 0.7496, 0.9955, 0.9971], ["Se", 0.7489, 0.996, 0.1217], ["O", 0.9507, 0.1598, 0.5801], ["Si", 0.7239, 0.2953, 0.5344], ["Si", 0.409, 0.125, 0.6954], ["Si", 0.9731, 0.1259, 0.4375], ["O", 0.6857, 0.5954, 0.5822], ["O", 0.4717, 0.7109, 0.4214], ["O", 0.6095, 0.4282, 0.7537], ["O", 0.8688, 0.6925, 0.5012], ["Al", 0.1849, 0.796, 0.472], ["O", 0.3812, 0.1308, 0.6357], ["Al", 0.043, 0.1023, 0.6119], ["Si", 0.9107, 0.0507, 0.7162], ["O", 0.1554, 0.0934, 0.8325], ["O", 0.6275, 0.0449, 0.7851], ["Si", 0.8604, 0.3654, 0.3371], ["O", 0.023, 0.5932, 0.6458], ["O", 0.9011, 0.2159, 0.454], ["O", 0.0124, 0.7459, 0.7191], ["O", 0.5393, 0.4056, 0.507], ["O", 0.6482, 0.0814, 0.2429], ["O", 0.3097, 0.1402, 0.7318], ["O", 0.5983, 0.7729, 0.2317], ["Si", 0.4719, 0.6561, 0.8446], ["Al", 0.9655, 0.3993, 0.4295], ["O", 0.9574, 0.7785, 0.6249], ["Si", 0.3716, 0.6157, 0.6964], ["Si", 0.4567, 0.0915, 0.5927], ["Si", 0.2384, 0.0159, 0.249], ["Si", 0.6414, 0.7874, 0.5332], ["O", 0.5195, 0.6661, 0.7215], ["O", 0.4801, 0.7006, 0.9028], ["O", 0.13, 0.4597, 0.449], ["O", 0.847, 0.0057, 0.8292], ["O", 0.1068, 0.7236, 0.4156], ["O", 0.0543, 0.3378, 0.7948], ["Si", 0.7627, 0.5243, 0.2719], ["Si", 0.9289, 0.31, 0.7608], ["Al", 0.0833, 0.1712, 0.2213], ["Si", 0.9031, 0.7106, 0.7647], ["O", 0.7834, 0.4655, 0.5338], ["O", 0.2686, 0.6775, 0.3606], ["O", 0.3375, 0.4354, 0.4759], ["O", 0.0817, 0.0097, 0.5646], ["O", 0.1621, 0.3434, 0.2306], ["O", 0.5865, 0.3473, 0.8357], ["Al", 0.5352, 0.57, 0.6147], ["O", 0.0719, 0.7064, 0.319], ["O", 0.7985, 0.292, 0.3905], ["Al", 0.2288, 0.4437, 0.7891], ["O", 0.723, 0.822, 0.4016], ["O", 0.5847, 0.5573, 0.3978], ["O", 0.1312, 0.4168, 0.5865], ["O", 0.9363, 0.014, 0.6614], ["O", 0.6855, 0.744, 0.6517], ["O", 0.6592, 0.4018, 0.236], ["O", 0.8793, 0.1718, 0.7269], ["Al", 0.4937, 0.4208, 0.8017], ["O", 0.4828, 0.6578, 0.3269], ["Al", 0.9554, 0.8873, 0.5119], ["O", 0.3185, 0.3452, 0.7855], ["O", 0.6932, 0.6045, 0.2953], ["O", 0.7945, 0.4506, 0.3181], ["O", 0.7548, 0.9122, 0.7331], ["O", 0.3004, 0.4672, 0.383], ["O", 0.6358, 0.6765, 0.4871], ["O", 0.9447, 0.002, 0.4722], ["O", 0.9699, 0.4344, 0.723], ["Si", 0.7428, 0.9587, 0.3761], ["Al", 0.6984, 0.9367, 0.799], ["O", 0.083, 0.6707, 0.5172], ["O", 0.7788, 0.462, 0.6783], ["O", 0.8982, 0.0709, 0.3835], ["O", 0.5288, 0.1407, 0.3162], ["Al", 0.7299, 0.1686, 0.4362], ["O", 0.412, 0.9847, 0.7071], ["Al", 0.6886, 0.5546, 0.5203], ["O", 0.5441, 0.4574, 0.6601], ["O", 0.1423, 0.6277, 0.2368], ["O", 0.2065, 0.8416, 0.6493], ["O", 0.1883, 0.2487, 0.633], ["O", 0.3562, 0.8653, 0.4654], ["Si", 0.3705, 0.6251, 0.3707], ["O", 0.8734, 0.2641, 0.3012], ["Si", 0.9653, 0.3044, 0.5865], ["Al", 0.7996, 0.1108, 0.2682], ["O", 0.8032, 0.849, 0.5531], ["O", 0.949, 0.8287, 0.8036], ["Si", 0.0472, 0.7416, 0.6609], ["O", 0.4587, 0.9586, 0.614], ["O", 0.3708, 0.7477, 0.6762], ["O", 0.1337, 0.923, 0.491], ["O", 0.6134, 0.8883, 0.5015], ["O", 0.9044, 0.6239, 0.2438], ["O", 0.1825, 0.0972, 0.2176], ["O", 0.8982, 0.3294, 0.6357], ["O", 0.5564, 0.7918, 0.8119], ["Al", 0.8037, 0.7533, 0.6084], ["O", 0.6062, 0.2162, 0.5767], ["Si", 0.9149, 0.4519, 0.6705], ["Si", 0.6808, 0.7509, 0.7116], ["O", 0.8653, 0.5706, 0.7915], ["O", 0.4535, 0.3612, 0.3242], ["Al", 0.7327, 0.4104, 0.7941], ["Al", 0.2127, 0.1649, 0.7754], ["Al", 0.988, 0.9913, 0.8176], ["Al", 0.5026, 0.8713, 0.4543], ["Si", 0.6083, 0.6852, 0.4271], ["Si", 0.9286, 0.5839, 0.5017], ["O", 0.3623, 0.5291, 0.6443], ["O", 0.8984, 0.4898, 0.4548], ["Si", 0.6217, 0.4039, 0.6932], ["Si", 0.2181, 0.0488, 0.5304], ["O", 0.6612, 0.2121, 0.4839], ["O", 0.5661, 0.2421, 0.6978], ["O", 0.7902, 0.2932, 0.788], ["O", 0.5406, 0.563, 0.8348], ["Si", 0.5054, 0.0371, 0.2698], ["Si", 0.2513, 0.3965, 0.6101], ["O", 0.3471, 0.0393, 0.5478], ["Al", 0.5525, 0.5298, 0.3332], ["O", 0.1366, 0.8555, 0.2399], ["Si", 0.2213, 0.3961, 0.4347], ["O", 0.2766, 0.2031, 0.5127], ["O", 0.1311, 0.2333, 0.4277], ["Si", 0.1152, 0.6536, 0.3661], ["O", 0.6422, 0.9987, 0.4119], ["Si", 0.3858, 0.3629, 0.5155], ["O", 0.9182, 0.0899, 0.2381], ["O", 0.0348, 0.0736, 0.7517], ["Si", 0.3593, 0.8764, 0.6611], ["O", 0.252, 0.5154, 0.73], ["O", 0.3142, 0.5698, 0.8313], ["Al", 0.4185, 0.2019, 0.3163], ["Si", 0.0643, 0.7022, 0.2584], ["O", 0.2569, 0.0712, 0.3059], ["O", 0.0115, 0.4814, 0.365], ["O", 0.3767, 0.4205, 0.5715], ["Al", 0.5523, 0.8138, 0.2857], ["O", 0.7653, 0.6901, 0.7358], ["O", 0.3925, 0.0474, 0.2339], ["O", 0.4478, 0.8817, 0.2885], ["O", 0.5335, 0.6983, 0.5736], ["O", 0.8735, 0.315, 0.5427], ["O", 0.7056, 0.9503, 0.318], ["H", 0.1059, 0.5314, 0.2342], ["H", 0.6724, 0.4128, 0.2005], ["H", 0.2584, 0.3973, 0.227], ["H", 0.6588, 0.7375, 0.2317], ["H", 0.5496, 0.0144, 0.7633], ["H", 0.5845, 0.3382, 0.8712], ["H", 0.6873, 0.1484, 0.7851], ["H", 0.5652, 0.7756, 0.913]]}, "definitions": "The barrier for holes is the channel's valence edge less the insulator's, and that for electrons is the insulator's conduction edge less the channel's. By our own rule, the glass's valence edge passes over one filled level for every 20 anions, which in oxides usually puts it 0.2 to 0.7 eV under the highest, and with nitrogen can put it further. Its conduction edge passes over up to as many empty levels that are spread over fewer than ten atoms.", "run_times": ["r²SCAN and HSE06 on the channel in our DFT code, 2 runs (3 to 12 atoms): 24 to 45 s each on 16 vCPUs (AMD EPYC, Intel Xeon).", "melt, quench and vibrations of the glass with PET-MAD, 6 runs (112 atoms): 2,626 to 3,510 s each on 4 vCPUs (AMD EPYC).", "r²SCAN relaxation of the glass in our DFT code, 6 runs (112 atoms): 91 to 248 s each on 16 vCPUs (AMD EPYC, Intel Xeon).", "levels of the glass in our DFT code, once with HSE06 and twice with dielectric-dependent PBE0, 6 runs (112 atoms): 170 to 353 s each on 16 vCPUs (AMD EPYC, Intel Xeon).", "melt and quench of the film with PET-MAD, 16 runs (152 atoms): 1,633 to 2,027 s each on 4 vCPUs (AMD EPYC).", "relaxation of the sheet on the film with PET-MAD and D3, 16 runs (188 atoms): 187 to 802 s each on 4 vCPUs (AMD EPYC, Intel Xeon).", "r²SCAN+rVV10 relaxation of the stack in our DFT code, 16 runs (188 atoms): 64 to 262 s each on 16 vCPUs (AMD EPYC, Intel Xeon)."]}